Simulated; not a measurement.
{"material": "Cr on Cd₂SeTe(001)", "family": "semiconductors under one contact", "design": {"semiconductor": "Cd2SeTe", "face": "(001)", "contact": "Cr"}, "name": "Cr on Cd₂SeTe(001)", "semiconductor": "Cd2SeTe", "semiconductor_face": "(001)", "contact": "Cr", "contact_structure": "bcc", "contact_space_group": "Im-3m", "spin": "none, so any magnetic order is left out", "terminating_element": null, "segregated_element": null, "method": "Periodic cells of alternating semiconductor and contact, each with two interfaces and its own orientation of the contact, which takes the strain. The learned potential PET-MAD chose each cell's endings and arrangement. Our DFT code then relaxed all but the semiconductor's middle in r²SCAN (with that build's own PAW datasets, at 480 eV). That build's own runs of the bulk crystals set its energies and levels against tables of the crystals' lattices, energies of formation and HSE06 band edges. Those tables and the comparison with measurements were made beforehand, with older builds of our DFT code. A barrier joins r²SCAN's Fermi level to the bulk's HSE06 band edges through the electrostatic potential in that middle, with spin–orbit coupling in the valence edge. It and the interface energy are means of the cell's two interfaces. The interface energy is against the bulk semiconductor and the strained contact, whose strain energy is the learned potential's, at the chemical potentials given, which are in the middle of any range that is left free, and against the pure element for any added atoms. That with no reservoir has each cell at the potentials that favour it least, of those that the two crystals allow with the difference between the two mixed elements held as given. A relaxation has settled once its forces are under 0.12 eV/Å and the next step promises under 0.03 eV, or once they are under 0.35 eV/Å and two steps have gained under 0.03 eV.", "check_against_measurements": {"summary": "The calculated electron barriers were compared with 84 published values, for cleanly laid metals and a few silicides on 16 semiconductors, and their difference between two semiconductors under one contact was 0.42 eV off (root mean square), or 0.38 eV without two partly finished cases. Diamond, SiC, GaN and ZnO were then set aside, as their barriers had been 0.6 to 1.2 eV off in separate checks of changing the contact, and on the other eleven it was 0.30 eV off, against 0.58 eV for predicting none, with barriers that were 0.16 eV too low on average, and nearly 0.4 eV on ZnS, ZnTe and CdTe. The difference between two contacts on one III–V crystal was worse than predicting none, and so was that between two nitrides or other such compounds on Si or Ge. On Ge, counting a later comparison, six of the seven contacts that were calculated under 0.35 eV measure 0.49 to 0.60. The ordered alloys, InAs, GaSb, AlSb, AlP, BP, BAs, BeTe, CdSe, the polar faces of CdS, compound contacts on any of these but Si and Ge, hole barriers, interface energies and the effect of changing the face are unchecked.", "properties": {"electron barrier": {"bar": "missed, with an error in a change of 0.42 eV, against a bar of 0.40 and 1.50 for predicting no change, once two partly finished cases are counted", "least_change_taken_as_resolved": "0.45 eV"}}, "failed": {"a barrier's change between two contacts on one III–V crystal": "an error in a change of 0.22 eV, against a bar of 0.40 and 0.17 for predicting no change", "a barrier's change between two nitrides or other such compounds on Si or Ge": "an error in a change of 0.36 eV, against a bar of 0.40 and 0.26 for predicting no change"}}, "notes": ["with one cell, the barrier is that of the arrangement found, and another search could give a different one", "every interface is clean and at 0 K; the search lets the outer 3 to 4 Å of each crystal mix, which for a reactive metal can take up most or all of the contact, as that may be only 11 Å thick", "the search is short and can miss the lowest arrangement, and the barriers have no image lowering or band bending", "the k-mesh is shifted to leave out the zone's centre, so states at a band's very edge aren't sampled; a negative barrier means that the Fermi level lies in the band, and its size is rough", "VASP supplied the band edges' small steps from the k-mesh to the true extrema, and the spin–orbit shift", "the two mixed elements' chemical potentials differ as the energies of formation of CdSe and CdTe do, or as nearly as the contact allows", "Cd₂SeTe is an ordered crystal, which stands for the alloy with equal parts", "a parent compound's calculated gap is 0.2 to 0.4 eV too narrow, so this crystal's is probably narrower than the real alloy's"], "caution": "Some of these results are doubtful; see the notes after them.", "electron_barrier_eV": -0.32, "hole_barrier_eV": 1.41, "hse06_band_gap_eV": 1.1, "interface_energy_J_per_m2": null, "interface_energy_with_no_reservoir_J_per_m2": null, "values_are": "means over the cells", "cells_without_a_result": 0, "barrier_standard_error_eV": 0.14, "barrier_standard_error_is": "from the 0.14 eV by which such a contact's cells usually scatter", "chemical_potentials_against_the_elements_eV": {"Cd": -0.55, "Se": -0.95, "Te": -0.55, "Cr": 0.0}, "cells": [{"contact_face": "(100)", "contact_strains_percent": [0.6, 0.6], "area_angstrom2": 40.5, "formula": "Cd16Cr45Se13Te9", "electron_barrier_eV": -0.32, "hole_barrier_eV": 1.41, "interface_energy_J_per_m2": null, "k_mesh": [4, 4, 1], "largest_force_eV_per_angstrom": 0.102, "relaxation_settled": true, "thickest_mixed_layer_angstrom": 0.0, "contact_atoms": 45, "contact_atoms_over_3.6_angstrom_from_the_semiconductors": 29, "structure_from_the_learned_potential": {"lattice_angstrom": [[4.5, 4.501, 0.0], [-4.5, 4.501, 0.0], [-1.121, -0.459, 41.579]], "species": ["Cr", "Cr", "Cr", "Cr", "Cr", "Cr", "Cr", "Cr", "Cr", "Cr", "Cr", "Cr", "Cr", "Cr", "Cr", "Se", "Se", "Se", "Te", "Cd", "Cd", "Te", "Te", "Cd", "Cd", "Se", "Se", "Cd", "Cd", "Te", "Te", "Cd", "Cd", "Se", "Se", "Cd", "Cd", "Te", "Te", "Cd", "Cd", "Se", "Se", "Cd", "Cd", "Te", "Te", "Cd", "Cd", "Se", "Se", "Se", "Se", "Cr", "Cr", "Cr", "Cr", "Cr", "Cr", "Cr", "Cr", "Cr", "Cr", "Cr", "Cr", "Cr", "Cr", "Cr", "Cr", "Cr", "Cr", "Cr", "Cr", "Cr", "Cr", "Cr", "Cr", "Cr", "Cr", "Cr", "Cr", "Cr", "Cr"], "cartesian_positions_angstrom": [[1.201, 6.769, -19.543], [-2.408, 4.984, -19.486], [0.308, 4.061, -19.484], [3.006, 3.178, -19.481], [-0.602, 1.362, -19.48], [-1.478, 3.163, -18.113], [-0.611, 5.877, -18.088], [1.203, 2.265, -18.039], [0.297, 8.57, -18.041], [2.103, 4.97, -18.041], [1.209, 6.784, -16.869], [0.167, 3.968, -16.694], [-2.274, 5.047, -16.694], [3.059, 3.218, -16.617], [-0.678, 1.383, -16.602], [1.217, 2.265, -15.293], [-0.256, 5.884, -15.253], [-1.862, 3.153, -15.198], [3.618, 4.479, -14.222], [2.122, 6.434, -12.724], [2.052, 2.663, -12.603], [-0.086, 6.678, -11.033], [-0.133, 2.317, -10.94], [0.036, 8.974, -9.353], [-0.008, 4.528, -9.184], [2.287, 4.499, -7.834], [-2.285, 4.501, -7.806], [-2.25, 6.751, -6.324], [2.25, 6.751, -6.324], [-0.0, 6.751, -4.631], [0.0, 2.25, -4.631], [0.0, 0.0, -2.94], [0.0, 4.501, -2.94], [2.25, 4.501, -1.47], [-2.25, 4.501, -1.47], [-2.25, 6.751, 0.0], [2.25, 6.751, 0.0], [-0.0, 6.751, 1.693], [0.0, 2.25, 1.693], [0.0, 0.0, 3.384], [0.0, 4.501, 3.384], [2.25, 4.501, 4.854], [-2.25, 4.501, 4.854], [-2.25, 6.751, 6.324], [2.25, 6.751, 6.324], [-0.008, 6.816, 8.011], [0.008, 2.28, 8.092], [-0.266, 4.628, 9.672], [-4.282, 4.53, 9.751], [-2.198, 3.905, 11.359], [0.959, 4.857, 12.13], [-0.802, 7.782, 12.122], [0.097, 1.8, 12.274], [-0.859, 3.69, 13.525], [-3.445, 4.42, 13.526], [1.816, 2.875, 13.605], [2.86, 5.251, 13.612], [0.084, 6.316, 13.774], [0.085, 1.81, 14.93], [-1.712, 5.412, 14.959], [-2.619, 2.71, 14.964], [-0.804, 8.123, 15.029], [0.973, 4.502, 15.03], [-3.51, 4.511, 16.393], [1.872, 2.703, 16.398], [-0.824, 3.612, 16.393], [2.797, 5.419, 16.4], [0.084, 6.311, 16.46], [0.981, 4.513, 17.839], [0.083, 1.81, 17.814], [-0.816, 8.108, 17.839], [-1.724, 5.412, 17.812], [-2.61, 2.709, 17.812], [0.081, 6.311, 19.248], [-0.819, 3.608, 19.247], [2.784, 5.41, 19.247], [1.879, 2.71, 19.247], [-3.518, 4.513, 19.246], [-0.819, 8.117, 20.685], [-1.714, 5.412, 20.663], [-2.624, 2.71, 20.658], [0.98, 4.505, 20.685], [0.082, 1.81, 20.675]]}, "structure_relaxed_in_r2scan": {"lattice_angstrom": [[4.5, 4.501, 0.0], [-4.5, 4.501, 0.0], [-1.102, -0.495, 41.512]], "species": ["Cr", "Cr", "Cr", "Cr", "Cr", "Cr", "Cr", "Cr", "Cr", "Cr", "Cr", "Cr", "Cr", "Cr", "Cr", "Se", "Se", "Se", "Te", "Cd", "Cd", "Te", "Te", "Cd", "Cd", "Se", "Se", "Cd", "Cd", "Te", "Te", "Cd", "Cd", "Se", "Se", "Cd", "Cd", "Te", "Te", "Cd", "Cd", "Se", "Se", "Cd", "Cd", "Te", "Te", "Cd", "Cd", "Se", "Se", "Se", "Se", "Cr", "Cr", "Cr", "Cr", "Cr", "Cr", "Cr", "Cr", "Cr", "Cr", "Cr", "Cr", "Cr", "Cr", "Cr", "Cr", "Cr", "Cr", "Cr", "Cr", "Cr", "Cr", "Cr", "Cr", "Cr", "Cr", "Cr", "Cr", "Cr", "Cr"], "cartesian_positions_angstrom": [[1.187, 6.79, -19.53], [-2.408, 4.994, -19.492], [0.289, 4.092, -19.482], [2.997, 3.19, -19.485], [-0.614, 1.387, -19.486], [-1.48, 3.182, -18.07], [-0.64, 5.894, -18.042], [1.185, 2.29, -18.027], [0.298, 8.596, -18.058], [2.084, 4.982, -18.056], [1.201, 6.797, -16.875], [0.182, 3.967, -16.659], [-2.357, 5.055, -16.712], [2.925, 3.228, -16.662], [-0.609, 1.386, -16.644], [1.2, 2.251, -15.237], [-0.27, 5.908, -15.288], [-1.881, 3.177, -15.222], [3.571, 4.467, -14.246], [2.15, 6.408, -12.74], [2.108, 2.551, -12.596], [-0.039, 6.675, -10.988], [-0.114, 2.308, -10.915], [0.05, 8.98, -9.331], [0.014, 4.511, -9.167], [2.304, 4.497, -7.796], [-2.266, 4.502, -7.774], [-2.25, 6.751, -6.324], [2.25, 6.751, -6.324], [0.0, 6.751, -4.631], [0.0, 2.25, -4.631], [0.0, 0.0, -2.94], [0.0, 4.501, -2.94], [2.25, 4.501, -1.47], [-2.25, 4.501, -1.47], [-2.25, 6.751, 0.0], [2.25, 6.751, 0.0], [0.0, 6.751, 1.693], [0.0, 2.25, 1.693], [0.0, 0.0, 3.384], [0.0, 4.501, 3.384], [2.25, 4.501, 4.854], [-2.25, 4.501, 4.854], [-2.25, 6.751, 6.324], [2.25, 6.751, 6.324], [-0.008, 6.82, 8.018], [0.007, 2.318, 8.052], [-0.329, 4.636, 9.723], [-4.292, 4.564, 9.752], [-2.229, 3.862, 11.367], [0.967, 4.833, 12.176], [-0.808, 7.769, 12.182], [0.1, 1.776, 12.164], [-0.861, 3.543, 13.563], [-3.424, 4.543, 13.572], [1.786, 2.808, 13.589], [2.892, 5.303, 13.615], [0.087, 6.297, 13.784], [0.089, 1.793, 14.935], [-1.717, 5.403, 14.984], [-2.607, 2.682, 14.984], [-0.801, 8.123, 14.976], [0.974, 4.469, 14.979], [-3.511, 4.488, 16.405], [1.89, 2.695, 16.398], [-0.814, 3.599, 16.403], [2.789, 5.393, 16.406], [0.087, 6.295, 16.452], [0.985, 4.496, 17.793], [0.087, 1.796, 17.795], [-0.81, 8.095, 17.792], [-1.715, 5.4, 17.806], [-2.612, 2.69, 17.803], [0.088, 6.298, 19.216], [-0.811, 3.594, 19.221], [2.787, 5.397, 19.212], [1.887, 2.693, 19.21], [-3.514, 4.496, 19.22], [-0.811, 8.098, 20.631], [-1.714, 5.396, 20.644], [-2.615, 2.692, 20.639], [0.981, 4.492, 20.632], [0.087, 1.796, 20.637]]}}], "notes_on_the_results": {"why_null": "Values of interface_energy_J_per_m2 and interface_energy_with_no_reservoir_J_per_m2 that aren't known to be sound are left out.", "notes": ["in cell 1 the two interfaces together are rich in the semiconductor's anions, as the search could choose among a face's endings and add atoms; a real contact with fewer to draw on could have another barrier", "at electron barriers under 0.14 eV the Fermi level is inside r²SCAN's own conduction band, whose electrons may hold the barrier up", "the search could add or remove atoms at the chemical potentials given, as if from a reservoir", "along (001) this ordered alloy is a stack of pure planes, and the search tried only three of each face's four endings, so which parent compound's layer meets the contact, and a surplus of up to a plane, may come from that limit or from only a slight preference"]}, "run_times": ["structure search with the learned potential PET-MAD (83 atoms): 323 s on 16 vCPUs (Intel Xeon).", "r²SCAN relaxation of a contact's cell in our DFT code (83 atoms): 103 s on 16 vCPUs (AMD EPYC).", "r²SCAN single point of a contact's cell in our DFT code (83 atoms): 75 s on 16 vCPUs (AMD EPYC).", "r²SCAN single point of the bulk semiconductor in our DFT code (4 atoms): 23 s on 16 vCPUs (Intel Xeon).", "r²SCAN single points of the bulk references in our DFT code, 3 runs (1 to 4 atoms): 4 to 6 s each on 8 vCPUs (AMD EPYC, Intel Xeon).", "r²SCAN single points of the bulk references in our DFT code, 2 runs (2 to 3 atoms): 4 to 6 s each on 16 vCPUs (AMD EPYC)."]}